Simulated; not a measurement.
{"formula": "Ta2NiSe4S2", "space_group": "C2/m", "property": "electric field gradients and quadrupole couplings", "method": {"name": "r²SCAN+rVV10", "program": "our DFT code", "known_error": "In our tests on 74 crystals, 83 quadrupole couplings of various elements lay typically 10% from the measured ones, and within 25% four times in five, though small ones can be far off."}, "notes": ["The gradients are for atoms at rest. Vzz is the tensor's principal value of largest size. A coupling is the size of eQVzz/h, for the isotope's tabulated quadrupole moment Q (Stone, IAEA, INDC(NDS)-0833, 2021). A site's number counts its element's sites in the structure's order.", "Spin–orbit coupling is left out, which can move the gradients at and beside Ta. In our tests it moved some heavy elements' by next to nothing, and Bi's in Bi₂Se₃ by over half.", "The gradient at Ni is less sure than the known error says. In our repeats of gradients over 0.3 × 10²¹ V/m² that passed our other checks, our DFT code's and VASP's sizes differed by over a quarter at 17 of 48 sites of Ni and 12 of 44 of Ir, against 4% of all others."], "caution": "Some of these results are doubtful; see the notes after them.", "values": {"sites": {"Ni": {"Vzz_1e21_V_per_m2": -8.8, "asymmetry": 0.25, "isotope": "61Ni", "quadrupole_coupling_size_MHz": 34.5, "highest_NQR_line_MHz": 17.4}, "Ta": {"Vzz_1e21_V_per_m2": -10.3, "asymmetry": 0.99, "isotope": "181Ta", "quadrupole_coupling_size_MHz": 788, "highest_NQR_line_MHz": 151}, "Se1": {"Vzz_1e21_V_per_m2": -13.1, "asymmetry": 0.78}, "Se2": {"Vzz_1e21_V_per_m2": -5.05, "asymmetry": 0.08}, "S": {"Vzz_1e21_V_per_m2": 4.9, "asymmetry": 0.49, "Vzz_axis": "at 21° to its shortest bond (to Ni)", "isotope": "33S", "quadrupole_coupling_size_MHz": 8.23, "highest_NQR_line_MHz": 4.28}}}, "structure": {"cell": {"a": 12.385, "b": 3.34, "c": 10.044, "beta": 116.36}, "sites": [["Ni", "2a", 0, 0, 0], ["Ta", "4i", 0.3265, 0, 0.7185], ["Se", "4i", 0.0022, 0, 0.7695], ["Se", "4i", 0.3406, 0, 0.4547], ["S", "4i", 0.1965, 0, 0.1153]], "relaxed_in": "r²SCAN+rVV10", "starting_structure": "a calculated one from the Open Quantum Materials Database"}, "ground_state": {"method": "r²SCAN+rVV10", "program": "our DFT code", "energy_above_hull_meV_per_atom": 13, "magnetic_order": "none"}, "notes_on_the_results": {"notes": ["By Löwdin's projections, S's p orbital along the axis of Vzz holds 1.43 electrons, and the two across it 1.52 each on average. These counts move charge from anions to cations, so they compare only between sites with like neighbours, and to about 0.03 electron. In our tests an imbalance of under 0.2 electron followed the gradient poorly.", "At Ni, Ta, Se1 and Se2, a coarser mesh of k-points may change the gradient by up to a quarter, or by 0.04 × 10²¹ V/m² where it is small.", "Where the asymmetry is near 1, Vzz's sign and axis say little."]}, "run_times": {"this_property": ["Our DFT code, r²SCAN+rVV10 single point with electric field gradients, 2 runs (9 atoms): 24 s (1,152 k-points) and 46 s (2,304 k-points) on 16 vCPUs (AMD EPYC).", "Our DFT code, r²SCAN+rVV10 single point (9 atoms, 480 k-points): 19 s on 16 vCPUs (AMD EPYC).", "Together these used 24 vCPU-minutes."]}}